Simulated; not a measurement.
{"formula": "SrMg3Zn", "space_group": "P2_1/m", "property": "electric field gradients and quadrupole couplings", "method": {"name": "r²SCAN", "program": "dft", "known_error": "In our tests on 74 crystals, 83 quadrupole couplings of various elements lay typically 10% from the measured ones, and within 25% four times in five, though small ones can be far off."}, "notes": ["The gradients are for atoms at rest. Vzz is the tensor's principal value of largest size. A coupling is the size of eQVzz/h, for the isotope's tabulated quadrupole moment Q (Stone, IAEA, INDC(NDS)-0833, 2021). A site's number counts its element's sites in the structure's order."], "caution": "Some of these results are doubtful; see the notes after them.", "values": {"sites": {"Sr": {"Vzz_1e21_V_per_m2": -2.87, "asymmetry": 0.45, "isotope": "87Sr", "quadrupole_coupling_size_MHz": 21.2, "highest_NQR_line_MHz": 3.48}, "Mg1": {"Vzz_1e21_V_per_m2": -1.12, "asymmetry": 0.25, "isotope": "25Mg", "quadrupole_coupling_size_MHz": 5.4, "highest_NQR_line_MHz": 1.6}, "Mg2": {"Vzz_1e21_V_per_m2": 0.63, "asymmetry": 0.47, "isotope": "25Mg", "quadrupole_coupling_size_MHz": 3.03, "highest_NQR_line_MHz": 0.875}, "Zn": {"Vzz_1e21_V_per_m2": -2.92, "asymmetry": 0.44, "Vzz_axis": "at 35° to its shortest bond (to Mg)", "isotope": "67Zn", "quadrupole_coupling_size_MHz": 8.6, "highest_NQR_line_MHz": 2.49}}}, "structure": {"cell": {"a": 6.059, "b": 6.112, "c": 7.583, "beta": 113.09}, "sites": [["Sr", "2e", 0.2033, 0.25, 0.1348], ["Mg", "2e", 0.6626, 0.25, 0.6137], ["Mg", "4f", 0.2217, 0.0061, 0.6925], ["Zn", "2e", 0.616, 0.25, 0.9636]], "relaxed_in": "r²SCAN", "starting_structure": "a calculated one from the Alexandria database"}, "ground_state": {"method": "r²SCAN", "program": "dft", "energy_above_hull_meV_per_atom": 44, "magnetic_order": "none"}, "notes_on_the_results": {"notes": ["At Sr, Mg1 and Mg2, a coarser mesh of k-points may change the gradient by up to a quarter, or by 0.04 × 10²¹ V/m² where it is small."]}, "run_times": {"this_property": ["r²SCAN single point with electric field gradients, 2 runs (10 atoms): 14 s (756 k-points) and 32 s (1,512 k-points) on 16 vCPUs (AMD EPYC)."]}}